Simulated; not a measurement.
{"series": "The Al vacancy on Al2La (C15)", "what_changes": "the face", "about": "These values are gathered from the members' own records, and the series may have further members that aren't given here. A pair of members is compared in the methods that have both. The methods disagree on it if two put it in opposite orders, each by more than any stated margin, and it's otherwise too close to tell if one is within that margin. Signs are counted likewise. A percentage is null where the mean size is within the margin. Agreement between methods doesn't show that they're right.", "quantities": [{"quantity": "its migration barrier in the easiest direction, in eV", "methods_and_checks": ["Plane-wave DFT, on the structures of each member's meta-GGA, which began from a learned potential's search. PBEsol and RPBE are single points. A migration barrier is the highest saddle of the lowest route found on which the defect advances without end, over the lowest form that has the same atoms, which needn't lie on that route. The faces are bare and relaxed, and are ideal cuts unless a note says otherwise. A plane's energy here is the mean of an ideal cut's two sides, so a single face of another plane can be lower. This method missed its lab check. The main method differed from 11 measured barriers of a metal's own adatom, on faces of Al, Cu, Ir, Rh and W, by 22% on average (9 too high), and gave no value for 1 more. Our limit for passing is 20%. Vacancies, formation energies and compounds' faces are unchecked."], "members": [{"member": "(100)"}, {"member": "(331)", "note": "Its cell has 102 sites. From the route's own lowest form its barrier is 0.80 eV in r²SCAN. In r²SCAN the Al adatom on (331) forms for under 0.15 eV, so in equilibrium this face wouldn't stay as it was cut.", "r²SCAN": 1.09, "PBEsol": 1.26, "RPBE": 1.05}]}, {"quantity": "its activation energy in the easiest direction, with its effective formation from the bulk at the exact composition, in eV", "methods_and_checks": ["Plane-wave DFT, on the structures of each member's meta-GGA, which began from a learned potential's search. PBEsol and RPBE are single points. A migration barrier is the highest saddle of the lowest route found on which the defect advances without end, over the lowest form that has the same atoms, which needn't lie on that route. The faces are bare and relaxed, and are ideal cuts unless a note says otherwise. A plane's energy here is the mean of an ideal cut's two sides, so a single face of another plane can be lower. This method missed its lab check. The main method differed from 11 measured barriers of a metal's own adatom, on faces of Al, Cu, Ir, Rh and W, by 22% on average (9 too high), and gave no value for 1 more. Our limit for passing is 20%. Vacancies, formation energies and compounds' faces are unchecked."], "members": [{"member": "(100)"}, {"member": "(331)", "note": "Its cell has 102 sites. From the route's own lowest form its barrier is 0.80 eV in r²SCAN. In r²SCAN the Al adatom on (331) forms for under 0.15 eV, so in equilibrium this face wouldn't stay as it was cut.", "r²SCAN": 1.65, "PBEsol": 1.72, "RPBE": 1.49}]}]}